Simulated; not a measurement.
{"formula": "CoSb", "space_group": "P6_3/mmc", "property": "shifts of the vibrations at Γ with pressure", "method": {"name": "harmonic modes at Γ, from force constants by displacements in r²SCAN, in cells with 2% less and more volume, with the shape and atoms relaxed, in the same magnetic order", "program": "The DFT code, with our own scripts for the modes and their slopes", "known_error": "In our only test on a metal, Sb, the slope was nearly twice the measured one, while in 14 insulators without moments, half of 62 measured slopes, all under 10 cm⁻¹ per GPa, were met within 0.4."}, "notes": ["A Grüneisen parameter is −d ln ν/d ln V, and a slope is that times the frequency over the bulk modulus, both at zero pressure and 0 K.", "In our tests, two codes' Grüneisen parameters differed by up to 0.15 for lines above 170 cm⁻¹, and mostly by up to 0.4 for those from 90 to 150, and none under 90 was compared. For a line near 90 cm⁻¹ that pressure softens fast, they were −5.9 and −4.4.", "In our tests on 20 non-magnetic metals in r²SCAN, 1.5 times the k-points along each axis changed the highest line's Grüneisen parameter by 3% or less in 18, and by 10 and 14% in the other two.", "The magnetic order lowers the symmetry, and so splits some lines. Their means are given.", "The k-points can move a metal's low modes far: in our tests a denser mesh raised one by half in one metal, and made a large imaginary one real in another.", "The values leave out spin–orbit coupling.", "The remaining notes are on the crystal's structure and ground state.", "r²SCAN puts the magnetic metals Cr, Fe and Co too low in energy beside many of their compounds, so one that has been made can seem unstable, most of all where that element is among its competing phases.", "r²SCAN can give a metal moments that are too large, or that the real one lacks, and can choose the wrong order."], "caution": "Some of these results are doubtful; see the notes after them.", "values": {"highest_mode_slope_cm-1_per_GPa": 4.5, "highest_mode_gruneisen_parameter": 1.86, "least_gruneisen_parameter_of_modes_from_50_cm-1": 1.86, "modes": [{"frequency_cm-1": 149, "symmetry": "E2g", "allowed_in": "Raman", "gruneisen_parameter": 1.9, "slope_cm-1_per_GPa": 2.6, "kinetic_energy_and_motion": "Sb 100%"}, {"frequency_cm-1": 152, "symmetry": "B1g", "allowed_in": "neither Raman nor infrared", "gruneisen_parameter": 2.9, "slope_cm-1_per_GPa": 3.9, "kinetic_energy_and_motion": "Sb 100%"}, {"frequency_cm-1": 166, "symmetry": "E2u", "allowed_in": "neither Raman nor infrared", "gruneisen_parameter": 2.1, "slope_cm-1_per_GPa": 3.1, "kinetic_energy_and_motion": "Co 100%"}, {"frequency_cm-1": 177, "symmetry": "A2u", "allowed_in": "infrared", "gruneisen_parameter": 2.15, "slope_cm-1_per_GPa": 3.4, "kinetic_energy_and_motion": "Co 67%, Sb 33%"}, {"frequency_cm-1": 231, "symmetry": "E1u", "allowed_in": "infrared", "gruneisen_parameter": 1.87, "slope_cm-1_per_GPa": 3.9, "kinetic_energy_and_motion": "Co 67%, Sb 33%; stretches Co–Sb"}, {"frequency_cm-1": 271, "symmetry": "B2u", "allowed_in": "neither Raman nor infrared", "gruneisen_parameter": 1.86, "slope_cm-1_per_GPa": 4.5, "kinetic_energy_and_motion": "Co 100%"}], "bulk_modulus_GPa": 112, "percent_change_of_axes_for_1_percent_of_volume": {"a": 0.37, "c": 0.27}}, "structure": {"cell": {"a": 3.871, "c": 5.158}, "sites": [["Co", "2a", 0, 0, 0], ["Sb", "2c", "1/3", "2/3", 0.25]], "relaxed_in": "r²SCAN", "starting_structure": "a measured one from the Crystallography Open Database"}, "ground_state": {"method": "r²SCAN", "program": "dft", "energy_above_hull_meV_per_atom": 68, "magnetic_order": "antiferromagnetic"}, "notes_on_the_results": {"notes": ["If it's really a metal, free electrons largely hide the infrared lines.", "A separate calculation of its harmonic spectrum, by frozen waves, found no imaginary mode at its own wavevectors.", "The remaining notes are on the crystal's structure and ground state.", "In its magnetic order, a distortion strains the crystal by up to 0.3%, which is averaged out in the structure that is given."]}, "run_times": {"this_property": ["r²SCAN relaxation in a fixed cell, 6 runs (8 atoms, 630 k-points, spin-polarised): from 9 s (1 step) to 19 s (3 steps) on 16 vCPUs (AMD EPYC), summing to 92 s.", "r²SCAN finite-difference Γ-point phonons with their ground state, 3 runs (8 atoms, 630 k-points, spin-polarised): 8.9 to 11 min each on 16 vCPUs (AMD EPYC), summing to 29 min.", "Together these used 8.2 vCPU-hours."]}}